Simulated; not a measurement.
{"property": "core-level binding energies and their shifts (XPS)", "surface": "bare RuAl(110)", "species": "H2O2 (hydrogen peroxide), after a reaction on the surface. It is split into 2 × OH (bonded to the surface's Al and Ru). Within the adsorbate 1 O–O bond opened.", "structure_from": "r²SCAN+rVV10 in our DFT code relaxed it, after a search with a learned potential. That search was for the whole adsorbate and met this product on the way, so other products may lie lower, and the barrier to it wasn't calculated. In that functional it lies at -5.42 eV from the clean slab and the free adsorbate.", "series": ["Core levels of the products of the adsorption of oxidants on bare RuAl(110), changing the oxidant", "Core levels of the products of the adsorption of H2O2 on bare silicides and aluminides, changing the compound"], "slab": "The slab was cut from the bulk crystal, with 4 atomic layers. The lowest 2 are held at the bulk's places. Here its cell has 32 Ru, 32 Al, 2 O and 2 H in all, on 1.00 nm², which makes 1.00 of the added species per nm².", "definition": "A binding energy is the energy that takes one electron out of that atom's core shell, with the other electrons relaxed and the nuclei held, as in the main line of an X-ray photoelectron spectrum (XPS). It counts from the Fermi level. For a shift from a gas, the clean face's work function is added. A shift is this line less the other, so that a positive one is a higher binding energy. Its initial-state part is the change in the depth of the shell's Kohn–Sham level without a hole, and its final-state part is the rest, which is negative where the hole is better screened. Satellites, multiplets and vibrations are left out.", "method": "Plane-wave PAW DFT in VASP 6.6.1, in r²SCAN, RPBE and PBEsol, all on that one structure, with a cutoff of 450 eV, real-space projectors, Gaussian smearing of 0.15 eV, a Γ-centred 3×3 mesh, and the Coulomb kernel cut off across the vacuum. The PAW files are Ru, Al_GW, O and H. Each energy is the difference of two self-consistent total energies, with and without the hole (ΔSCF). The hole is spherical and has no spin, and the rest of the core is frozen. The runs have no spin. The electron goes to the Fermi level. Our own classical correction, for a charge and its mirror image with the calculated dipole, takes out the repulsion of the hole's periodic images. Charges are Bader's, from critic2, and count the hole's own. They're only a rough guide to a shift, since a hole makes its atom's basin swell, and the border between two atoms of one element moves easily. So a species' gain of Bader electrons overstates what the hole draws from the slab, most of all where its atom is bonded to the surface. A bond here is a distance within about 0.4 Å of the sum of two covalent radii.", "scale": "The calculation gives only differences, so each functional is made to match one measured line of each element, which no shift depends on: O 1s at 539.9 eV in H2O gas (as given by Ozaki et al., 2016); Ru 3d5/2 at 280 eV from the Fermi level in ruthenium (as given by the X-Ray Data Booklet); Al 2p3/2 at 72.7 eV from the Fermi level in aluminium (as given by Preobrajenski et al., 2021).", "known_errors": "Our lab check was on faces of metals, clean and with atoms or small molecules. r²SCAN missed 19 measured shifts of the substrate's own top atoms by 0.07 eV on average, or 20% of their mean size (RPBE by 0.06 eV and PBEsol by 0.06 eV), and by 0.1 at most, and had the right sign in 15 of the 15 of 0.2 eV or more. It missed 34 binding energies by 0.20 eV on average, or 0.05% (RPBE by 0.26 eV and PBEsol by 0.27 eV), and by 0.7 at most. In a change of those from one species or surface to another it missed by 0.29 eV, or 23% of the changes' mean size. That met our own marks. It had no case like this one, with such a species on this sort of substrate, so these values' errors may be larger. The scale of Ru and Al is set in a metallic crystal, and carries over to other materials less well. On such scales r²SCAN's binding energies of gases were off from measurements by -0.1 to +0.1 eV for Sn, -1.2 to -0.3 eV for Ti, -1.1 to -0.3 eV for Cr, +0.3 to +0.4 eV for Fe and +0.2 to +0.9 eV for Co (at most 0.3%), and no other element was tested. A distance between such a line and another element's has that error too, and shifts between like compounds should be surer. On the molecules by which we chose the PAW files, r²SCAN's shifts differed on average from those of all-electron PySCF, whose whole core relaxes, by 0.03 eV for O (2%; 8 molecules; 0.05 eV in the final-state part alone), 0.34 eV for Ru (5%; 3 molecules; 0.07 eV in the final-state part alone) and 0.15 eV for Al (6%; 6 molecules; 0.09 eV in the final-state part alone). In tests on Al, Cu or Ru, a line moved by 0.02 eV on average and 0.07 at most with the holes twice as far apart, at the same coverage (6 holes, in PBEsol); by 0.01 eV on average and 0.02 at most with a finer k-mesh (6 holes, in PBEsol); by 0.04 eV on average and 0.14 at most with a cutoff of 600 eV and exact projectors (6 holes, in r²SCAN). At the top of a tall species the holes' distance moved one by 0.11 eV. No thicker slab of a metal was tested. No shift of a surface species from a free molecule was checked against measurements, and such a one also has the error of the face's vacuum level. The lines are for this coverage, and include the field of the species in the other cells. In three PBEsol tests outside metals, a quarter of the coverage moved a line by 0.14 to 0.37 eV, or 14 to 27% of the species' change to the vacuum level. A line also depends on its structure: bonds 0.02 Å shorter moved one molecule's Hf 4f by 0.22 eV.", "substrate": {"about": "Its own lines are of a hole in a supercell of 128 atoms of the bulk crystal, at the slab's calculated lattice. The scales' crystals have lattices of their own, so even a pure metal's line can differ a little from the one that sets its scale.", "binding_energy_eV": {"Ru 3d5/2": {"r²SCAN": 278.67, "RPBE": 278.71, "PBEsol": 278.68}, "Al 2p3/2": {"r²SCAN": 71.62, "RPBE": 71.71, "PBEsol": 71.67}}, "clean_face's_work_function_eV": {"r²SCAN": 4.75, "RPBE": 4.58, "PBEsol": 4.8}, "work_function_with_the_species_in_r²SCAN_eV": 3.95}, "lines": [{"line": "O 1s", "atom": "O1", "which_is": "O in OH, bonded to H, and to Al and 2 Ru of the surface", "atoms_like_it_with_itself": 2, "bond_lengths_ang": {"H": [0.96], "surface Al": [1.83], "surface Ru": [2.22, 2.25]}, "height_over_the_clean_face's_outermost_heavy_atom_ang": 1.3, "binding_energy_eV": {"r²SCAN": 532.29, "RPBE": 532.22, "PBEsol": 532.38}, "shifts": [{"from": "free H2O2's O bonded to H and O", "eV": {"r²SCAN": -3.84, "RPBE": -4.05, "PBEsol": -3.8}, "initial-state_part_in_r²SCAN_eV": 0.25, "final-state_part_in_r²SCAN_eV": -4.09}], "in_r²SCAN": {"bader_charge_without_and_with_the_hole_e": [-1.4, -1.03], "species'_gain_of_bader_electrons_with_the_hole": 0.43, "correction_for_the_hole's_images_already_included_eV": 0.0}}, {"line": "Ru 3d5/2", "atom": "Ru2", "which_is": "surface Ru bonded to 6 Al and 4 Ru, and to O of the species", "atoms_like_it_with_itself": 4, "bond_lengths_ang": {"Al": [2.49, 2.52, 2.55, 2.56, 2.63, 2.84], "Ru": [2.87, 2.95, 3.02, 3.08], "species O": [2.22]}, "height_over_the_clean_face's_outermost_heavy_atom_ang": 0.0, "binding_energy_eV": {"r²SCAN": 278.65, "RPBE": 278.67, "PBEsol": 278.67}, "shifts": [{"from": "the substrate's own line", "eV": {"r²SCAN": -0.01, "RPBE": -0.03, "PBEsol": -0.02}, "initial-state_part_in_r²SCAN_eV": 0.11, "final-state_part_in_r²SCAN_eV": -0.12}], "in_r²SCAN": {"bader_charge_without_and_with_the_hole_e": [-1.5, -1.38], "correction_for_the_hole's_images_already_included_eV": 0.0}}, {"line": "Al 2p3/2", "atom": "Al3", "which_is": "surface Al bonded to 6 Ru and 2 Al, and to O of the species", "atoms_like_it_with_itself": 2, "bond_lengths_ang": {"Ru": [2.48, 2.52, 2.54, 2.55, 2.76, 2.84], "Al": [2.82, 2.94], "species O": [1.83]}, "height_over_the_clean_face's_outermost_heavy_atom_ang": 0.0, "binding_energy_eV": {"r²SCAN": 72.31, "RPBE": 72.38, "PBEsol": 72.34}, "shifts": [{"from": "the substrate's own line", "eV": {"r²SCAN": 0.69, "RPBE": 0.67, "PBEsol": 0.67}, "initial-state_part_in_r²SCAN_eV": 0.67, "final-state_part_in_r²SCAN_eV": 0.02}], "in_r²SCAN": {"bader_charge_without_and_with_the_hole_e": [1.99, 0.83], "correction_for_the_hole's_images_already_included_eV": 0.0}}], "agreement_of_the_functionals": {"shifts_whose_sign_they_agree_on": 2, "shifts_whose_sign_they_disagree_on": 0, "other_shifts_within_0.1_eV_of_zero_in_one_or_more": 1, "their_mean_span": "0.10 eV, or 6% of the shifts' mean size"}, "clean_face's_top_atoms'_binding_energies_in_r²SCAN_eV": ["Ru bonded to 6 Al and 4 Ru, 0.0 Å deep: 278.53", "Al bonded to 6 Ru and 4 Al, 0.0 Å deep: 71.71", "Al bonded to 8 Ru and 6 Al, 2.1 Å deep: 71.68", "Ru bonded to 8 Al and 6 Ru, 2.1 Å deep: 278.81"], "structure": {"about": "In Å, with z along the outward normal. The atoms with lines are numbered, and the rest of the species and the slab's nearest atoms follow.", "cell_ang": [[11.907, 0.0, 0.0], [-5.954, 8.42, 0.0], [0.0, 0.0, 19.0]], "atoms": ["O1 0.00 0.00 0.00", "Ru2 -1.51 3.23 -1.28", "Al3 0.08 1.27 -1.31", "O -2.88 2.05 0.00", "H 0.07 0.05 0.96", "H -2.95 2.00 0.96", "Al -2.96 0.78 -1.31", "Ru -1.37 -1.18 -1.28", "Ru -4.38 3.15 -1.28", "Ru 1.49 -1.10 -1.28", "Ru 1.57 3.24 -1.33", "Al -0.03 5.23 -1.31", "Ru 1.52 1.03 -3.39", "Ru -1.44 1.03 -3.35", "Al -2.96 5.33 -1.38", "Al -2.93 3.14 -3.41", "Al 0.03 3.15 -3.41", "Al 3.01 1.07 -1.31", "Ru -1.44 5.25 -3.42", "Al 0.04 -1.09 -3.41", "Al -5.90 0.99 -1.31", "Al -5.87 5.14 -1.38"]}, "run_times": ["the ground state of a slab in VASP, in PBEsol and then RPBE and then r²SCAN (68 atoms): 964 s on 16 vCPUs (AMD EPYC).", "a core hole of a slab in VASP, in PBEsol and then RPBE and then r²SCAN, 3 runs (68 atoms): 685 to 1,129 s each on 16 vCPUs (AMD EPYC, Intel Xeon)."]}